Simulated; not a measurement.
{"formula": "PrCrTeO6", "space_group": "P-31c", "property": "band gap", "method": {"name": "HSE06, without phonons or spin–orbit coupling, but for the values that name the coupling", "program": "our DFT code", "known_error": "In our tests on 44 magnetic insulators of 3d metals, HSE06 missed the measured gap, mostly an edge of absorption, by 0.7 eV on average, and was usually too wide."}, "notes": ["Whether the gap is direct is judged in the zone of the magnetic cell, which is twice as large as the crystal's primitive cell and folds its bands.", "Real 4f levels can lie within the gap, and absorb light below it.", "Excitations within a partly filled d shell can absorb light far below this gap.", "That is with the moments along c, and is only an estimate, since a magnet's band edges may be other states in the two methods.", "The remaining notes are on the crystal's structure and ground state.", "Pr is calculated as trivalent, with its 4f electrons held in the core, so their moment and levels are left out. Its PAW file is pslibrary's, regenerated with an added f projector that was set by agreement with VASP.", "Pr's filled 4f level can really lie above the anions' bands, and narrow the gap greatly. Pr₂O₃'s measured optical gap is 3.9 eV (quoted by Boust et al., arXiv:2110.00400), while in our test HSE06 gave 5.3 with Pr's 4f shell frozen.", "The ground state's values with spin–orbit coupling are our DFT code's without it, plus the changes that VASP finds in r²SCAN+U, since our DFT code can't add it with our PAW files that hold 4f electrons in the core.", "r²SCAN+U can choose the wrong magnetic order, or give one to a crystal that really has none."], "values": {"band_gap_eV": 4.44, "gap_type": "indirect", "least_direct_gap_eV": 4.56, "band_gap_with_spin_orbit_eV": 4.44, "sizes_of_the_largest_moments_within_atomic_spheres_μB": {"Cr": 2.46}}, "structure": {"cell": {"a": 5.167, "c": 10.298}, "sites": [["Pr", "2b", 0, 0, 0], ["Cr", "2c", "1/3", "2/3", 0.25], ["Te", "2d", "2/3", "1/3", 0.25], ["O", "12i", 0.0089, 0.3747, 0.6452]], "relaxed_in": "r²SCAN+U (U = 1 eV on Cr)", "starting_structure": "a calculated one from the Materials Project"}, "ground_state": {"method": "r²SCAN+U", "program": "our DFT code", "energy_above_hull_meV_per_atom": 0, "band_gap_eV": 3.16, "band_gap_with_spin_orbit_eV": 3.16, "magnetic_order_without_4f_moments": "antiferromagnetic"}, "notes_on_the_results": {"notes": ["Spin–orbit coupling doesn't change the gap in VASP's r²SCAN+U on this structure, and so is taken not to change HSE06's."]}, "run_times": {"this_property": ["Our DFT code, HSE06 single point with band energies (36 atoms, 18 k-points, bands at 7 k-points, spin-polarised): 15 min on 16 vCPUs (AMD EPYC)."]}}